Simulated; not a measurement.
{"material": "amorphous Si₇₉La₂₁ oxynitride with 54% N", "family": "silicate glasses and oxynitrides", "design": {"base": "Si", "second": "La", "second_percent": 21, "third": null, "third_percent": 0, "fourth": null, "fourth_percent": 0, "nitrogen": 54}, "nominal_atomic_percent": {"La": 8.43, "N": 32.33, "O": 27.54, "Si": 31.7}, "method": "One cell of this glass, which learned potentials quenched from the melt and DFT then relaxed. One cell's values scatter about the glass's. Springs kept the hot anions from pairing. So fast a quench leaves more disorder than a real glass has, and the composition may really crystallise or unmix. VASP then calculated the cells in r²SCAN+rVV10 at one k-point, without spin. A cell counts as relaxed if no force is over 0.15 eV/Å. A learned potential proposes how the ions follow a strain or a field, and directions in which it slides are pinned. That can leave one cell's modulus a fifth too high. The moduli are Voigt's averages, an upper bound. Neighbours are counted within 1.32 times the cation's usual distance to its three nearest anions, and their means are over the cations. The mean bond length averages each kind of bond's median. The formation energy is from the elements' crystals and molecules, whose runs had their own cutoff and k-meshes, with no correction. The electrons' responses are plain r²SCAN's. The spectrum is of independent electrons on a finer mesh, with the empty bands raised by HSE06's shift. Tauc's line is fitted where α is 30,000 to 200,000 per cm, and no gap is given where it ends well below the cells' lowest transitions. The index is at 633 nm, from ε∞ in a finite field, with that spectrum's dispersion.", "check_against_measurements": {"summary": "Against measurements on dense films and bulk glasses of oxides and oxynitrides, this method's mean error, and its root-mean-square error in a change, were: density 1% low and 5% (45 cases); Young's modulus 18% low and 21% (29 cases); index 1% high and 3% (34 cases); dielectric constant κ 3% low and 37% (76 cases); Tauc gap 13% low and 23% (31 cases, and 1 with no value). Over amorphous materials of all sorts, they were 1% high and 2% for 50 bond lengths, and 1% high and 13% for 53 coordination numbers. No formation energy or thermal conductivity was compared.", "properties": {"density": {"bar": "met", "least_change_taken_as_resolved": "12%"}, "Young's modulus": {"bar": "missed, with an error in a change of 21% (23% among films), against a bar of 11% and 64% for predicting no change", "least_change_taken_as_resolved": "26%"}, "refractive index": {"bar": "missed, with an error in a change of 4.1% among films, against a bar of 3.5% and 19% for predicting no change", "least_change_taken_as_resolved": "7%"}, "dielectric constant κ": {"bar": "missed, with an error in a change of 37% (45% among films), against a bar of 15% and 90% for predicting no change", "least_change_taken_as_resolved": "45%"}, "Tauc gap": {"bar": "missed, with an error in a change of 23%, against a bar of 9% and 39% for predicting no change", "least_change_taken_as_resolved": "26%"}, "mean bond length": {"bar": "missed, with an error in a change of 2.7% among films, against a bar of 2% and 22% for predicting no change", "least_change_taken_as_resolved": "4%"}, "mean coordination number": {"bar": "missed, with an error in a change of 13% (15% among films), against a bar of 10% and 69% for predicting no change", "least_change_taken_as_resolved": "17%"}}}, "atoms_in_the_cell": {"La": 8, "N": 32, "O": 28, "Si": 32}, "density_g_per_cm3": 3.715, "youngs_modulus_gpa": 142.407, "mean_coordination": 4.475, "mean_bond_length_angstrom": 1.932, "formation_energy_ev_per_atom": -2.085, "static_dielectric_constant": 10.34, "refractive_index": 1.901, "tauc_gap_ev": 4.909, "bulk_modulus_gpa": 88.811, "shear_modulus_gpa": 57.76, "electronic_dielectric_constant": 3.53, "hse06_gap_between_levels_at_gamma_ev": 4.669, "failures": [], "structure_from_the_learned_potential": {"cubic_cell_side_angstrom": 10.908, "positions_angstrom": {"La": [[2.5, 6.472, 7.247], [9.838, 4.972, 6.19], [3.782, 9.232, 4.898], [8.535, 2.425, 3.416], [3.673, 5.91, 0.127], [0.08, 9.488, 6.452], [8.99, 0.048, 0.426], [6.383, 2.909, 10.722]], "N": [[10.673, 5.913, 10.062], [8.907, 5.113, 3.815], [10.558, 9.382, 2.948], [10.726, 1.228, 1.918], [2.194, 10.667, 2.498], [3.734, 1.66, 0.839], [8.696, 5.745, 1.059], [2.242, 7.995, 1.81], [2.263, 1.834, 9.315], [2.867, 10.131, 10.697], [3.952, 1.88, 3.296], [3.855, 9.256, 8.207], [1.755, 7.732, 9.421], [9.445, 7.508, 6.718], [5.622, 10.143, 6.687], [6.336, 3.303, 3.427], [4.715, 7.449, 6.366], [7.186, 6.688, 5.341], [4.94, 2.527, 5.651], [6.474, 6.035, 2.693], [2.236, 4.839, 9.377], [7.753, 1.116, 6.205], [3.573, 3.426, 7.43], [6.155, 5.372, 10.848], [7.732, 10.026, 2.315], [4.212, 4.449, 1.985], [8.167, 9.493, 5.087], [7.214, 8.335, 7.63], [1.212, 10.269, 8.495], [4.577, 10.102, 2.022], [8.106, 6.304, 9.169], [6.121, 0.418, 4.111]], "O": [[2.054, 2.471, 5.308], [8.074, 1.549, 9.149], [0.454, 1.33, 7.004], [3.327, 0.67, 6.746], [0.972, 5.428, 6.234], [6.238, 2.758, 8.017], [6.889, 7.676, 0.27], [7.899, 1.779, 1.155], [8.832, 3.805, 10.104], [10.452, 1.408, 9.401], [5.82, 5.018, 6.889], [1.859, 8.406, 5.89], [0.08, 6.49, 2.446], [10.769, 8.328, 0.538], [10.271, 3.84, 2.182], [1.844, 3.116, 2.241], [8.794, 3.112, 7.525], [9.846, 8.388, 9.162], [10.33, 2.839, 5.005], [0.49, 0.455, 4.552], [8.61, 7.609, 3.242], [4.317, 3.618, 10.001], [4.642, 0.73, 9.164], [4.808, 5.403, 4.554], [5.734, 8.705, 3.854], [10.821, 3.734, 8.54], [5.29, 7.245, 9.001], [0.565, 3.402, 0.059]], "Si": [[5.423, 4.736, 3.154], [5.389, 8.409, 7.634], [0.566, 1.856, 5.457], [2.399, 9.289, 9.213], [4.419, 10.79, 7.732], [7.622, 1.954, 7.581], [9.776, 5.393, 2.394], [0.178, 7.607, 10.0], [3.051, 3.382, 9.045], [6.101, 9.969, 2.919], [6.907, 10.74, 5.598], [9.515, 2.743, 8.987], [5.237, 3.531, 6.99], [0.674, 4.502, 9.761], [5.607, 6.191, 5.744], [8.763, 9.215, 3.384], [5.44, 2.028, 4.107], [3.353, 2.231, 6.208], [3.44, 2.98, 2.037], [6.556, 6.693, 9.833], [3.669, 0.618, 2.243], [0.532, 8.013, 2.02], [7.755, 6.338, 3.8], [7.051, 6.242, 1.144], [0.546, 0.027, 2.91], [3.352, 0.855, 10.273], [8.688, 7.637, 8.255], [9.055, 5.437, 10.332], [0.939, 0.994, 8.577], [7.946, 8.06, 6.055], [0.427, 2.787, 1.548], [2.939, 9.459, 1.414]]}}, "structure_relaxed_by_dft": {"cubic_cell_side_angstrom": 10.911, "positions_angstrom": {"La": [[2.51, 6.477, 7.268], [9.855, 4.966, 6.173], [3.783, 9.233, 4.891], [8.535, 2.423, 3.392], [3.654, 5.915, 0.154], [0.065, 9.495, 6.498], [9.017, 0.045, 0.414], [6.379, 2.878, 10.686]], "N": [[10.659, 5.93, 10.045], [8.906, 5.116, 3.819], [10.575, 9.387, 2.929], [10.743, 1.224, 1.906], [2.209, 10.666, 2.513], [3.77, 1.655, 0.84], [8.694, 5.731, 1.063], [2.249, 7.988, 1.781], [2.269, 1.839, 9.328], [2.888, 10.134, 10.701], [3.971, 1.887, 3.296], [3.86, 9.268, 8.216], [1.75, 7.737, 9.415], [9.443, 7.506, 6.723], [5.63, 10.144, 6.684], [6.345, 3.317, 3.459], [4.703, 7.446, 6.377], [7.179, 6.697, 5.347], [4.939, 2.525, 5.663], [6.476, 6.039, 2.699], [2.233, 4.854, 9.394], [7.76, 1.121, 6.201], [3.562, 3.434, 7.437], [6.151, 5.363, 10.862], [7.748, 10.024, 2.31], [4.224, 4.459, 1.991], [8.18, 9.503, 5.091], [7.21, 8.348, 7.634], [1.202, 10.276, 8.523], [4.585, 10.096, 2.036], [8.089, 6.301, 9.171], [6.132, 0.425, 4.112]], "O": [[2.055, 2.455, 5.296], [8.074, 1.535, 9.149], [0.459, 1.325, 7.01], [3.324, 0.674, 6.753], [0.992, 5.416, 6.269], [6.236, 2.755, 8.026], [6.871, 7.673, 0.272], [7.893, 1.771, 1.134], [8.826, 3.806, 10.096], [10.452, 1.414, 9.404], [5.822, 5.016, 6.901], [1.856, 8.444, 5.893], [0.086, 6.486, 2.424], [10.765, 8.343, 0.525], [10.288, 3.837, 2.198], [1.866, 3.12, 2.195], [8.782, 3.126, 7.525], [9.827, 8.406, 9.161], [10.322, 2.831, 5.012], [0.469, 0.447, 4.554], [8.621, 7.614, 3.257], [4.309, 3.617, 10.016], [4.661, 0.731, 9.164], [4.813, 5.409, 4.557], [5.756, 8.71, 3.867], [10.829, 3.737, 8.526], [5.276, 7.238, 9.007], [0.525, 3.41, 0.045]], "Si": [[5.43, 4.74, 3.16], [5.378, 8.409, 7.646], [0.563, 1.847, 5.46], [2.4, 9.297, 9.22], [4.432, 10.795, 7.725], [7.622, 1.951, 7.583], [9.776, 5.39, 2.395], [0.168, 7.62, 9.988], [3.042, 3.394, 9.056], [6.119, 9.976, 2.924], [6.916, 10.743, 5.597], [9.519, 2.752, 8.982], [5.229, 3.529, 7.0], [0.664, 4.518, 9.756], [5.604, 6.195, 5.754], [8.778, 9.221, 3.384], [5.45, 2.035, 4.123], [3.353, 2.235, 6.211], [3.468, 2.982, 2.028], [6.54, 6.676, 9.84], [3.689, 0.62, 2.252], [0.537, 8.014, 2.003], [7.754, 6.345, 3.809], [7.048, 6.235, 1.15], [0.554, 0.024, 2.909], [3.373, 0.86, 10.278], [8.675, 7.631, 8.256], [9.046, 5.44, 10.334], [0.944, 1.0, 8.591], [7.95, 8.067, 6.057], [0.433, 2.791, 1.538], [2.942, 9.464, 1.415]]}}, "run_times": ["melt and quench on the learned potential PET-MAD-S 1.6 (with VASP's single points, to correct its pressure), 6 runs (97 to 102 atoms): 6,285 to 7,757 s each on 4 vCPUs (AMD EPYC).", "r²SCAN+rVV10 relaxation in VASP, 6 runs (97 to 102 atoms): 226 to 624 s each on 16 vCPUs (AMD EPYC, Intel Xeon).", "r²SCAN response to a field in VASP, 4 runs (100 to 102 atoms): 918 to 2,164 s each on 16 vCPUs (AMD EPYC, Intel Xeon).", "r²SCAN+rVV10 force constants in VASP, 4 runs (100 to 102 atoms): 575 to 1,134 s each on 16 vCPUs (AMD EPYC).", "r²SCAN+rVV10 elastic constants in VASP, 6 runs (97 to 102 atoms): 814 to 1,515 s each on 16 vCPUs (AMD EPYC, Intel Xeon).", "HSE06 levels in VASP, 4 runs (100 to 102 atoms): 150 to 223 s each on 16 vCPUs (AMD EPYC, Intel Xeon).", "r²SCAN optical spectrum in VASP, 4 runs (100 to 102 atoms): 575 to 1,133 s each on 16 vCPUs (AMD EPYC, Intel Xeon)."]}